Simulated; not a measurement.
{"formula": "TiNbSe", "space_group": "P4/nmm", "property": "relaxed structure and formation energy", "method": {"name": "r²SCAN+rVV10", "program": "dft", "known_error": "On layered crystals in our tests, it missed measured formation enthalpies by 0.08 eV per atom and volumes by 1.9% on average. Its competing phases and elements may have used any of our builds. Put on one zero, their energies agreed within 0.13 meV per atom in nine of ten, but about one magnetic run in fifty ended in another state."}, "notes": ["A learned potential took the relaxation's first steps, and DFT finished it. No distortion of lower symmetry was looked for, except any that an order of spins or orbitals brings, so the crystal may be unstable against one.", "The hull is built from a list of measured and predicted phases of these elements, in the same method. Most of those were relaxed by a learned potential and then loosely by DFT, which in a few left the potential's cell as it was.", "In our tests the cohesive energies of 22 transition metals missed by 0.4 eV per atom on average, and a compound carries its elements' errors in proportion.", "The states at the Fermi level are averaged over about 0.1 eV.", "The formation energy is relative to ω-Ti (lower in r²SCAN+rVV10 than its usual form), bcc Nb and trigonal Se.", "Our list of phases has no other structure of this formula, so none was compared."], "values": {"formation_energy_eV_per_atom": -0.866, "energy_above_hull_meV_per_atom": 19, "cohesive_energy_eV_per_atom": 5.66, "band_gap_eV": 0.0, "states_at_fermi_level_per_eV_per_atom": 0.54, "unenhanced_sommerfeld_coefficient_mJ_per_K2_per_mol_of_atoms": 1.27, "density_g_per_cm3": 6.55, "volume_Å3_per_atom": 18.58, "magnetic_order": "none", "dimensions_of_bonding": 2, "is_polar": false, "nearest_neighbours_Å": {"Ti–Se": 2.6, "Nb–Se": 2.76}, "neighbours": {"Ti": "4 Se at 2.60 Å, 5 Nb (4 at 2.93 and 1 at 3.21 Å) and 4 Ti at 3.36 Å", "Nb": "1 Se at 2.76 Å, 8 Nb (4 at 2.81 and 4 at 3.36 Å) and 5 Ti (4 at 2.93 and 1 at 3.21 Å)", "Se": "4 Ti at 2.60 Å and 1 Nb at 2.76 Å"}, "lowest_mixture_of_other_formulas": [{"formula": "Ti4NbSe4", "space_group": "I4/m", "share_of_atoms": 0.75, "formation_energy_eV_per_atom": -1.18, "structure_is_from": "our own calculations"}, {"formula": "Nb", "share_of_atoms": 0.25}], "energy_above_that_mixture_meV_per_atom": 19}, "structure": {"origin_choice": 2, "cell": {"a": 3.36, "c": 9.874}, "sites": [["Ti", "2c", 0.25, 0.25, 0.249], ["Nb", "2c", 0.25, 0.25, 0.9241], ["Se", "2c", 0.25, 0.25, 0.6449]], "relaxed_in": "r²SCAN+rVV10", "before_relaxation": {"source": "a guess, made by putting other elements into another crystal's structure, and relaxing or resizing it with learned potentials", "space_group": "P4/nmm", "origin_choice": 2, "cell": {"a": 3.386, "c": 10.181}, "sites": [["Ti", "2c", 0.25, 0.25, 0.2402], ["Nb", "2c", 0.25, 0.25, 0.9277], ["Se", "2c", 0.25, 0.25, 0.6568]]}}, "notes_on_the_results": {"notes": ["Through its 4 Se, Ti shares edges with 4 Ti, and corners with 4 Ti (Ti–Se–Ti 132°). That count leaves out Nb.", "The strongest bonds, judged by their lengths, form layers, and the shortest contact between those is Se–Se at 3.72 Å.", "No lower state came from starting with parallel or opposed spins."]}, "run_times": {"relaxation_and_ground_state": ["The learned potential PET-MAD, first guess at the structure, which DFT may not use (6 atoms): 12 s on 4 vCPUs (AMD EPYC).", "r²SCAN+rVV10 single point, 8 runs: from 7 s (6 atoms, 288 k-points, light settings) to 25 s (12 atoms, 144 k-points, spin-polarised, light settings) on 4 vCPUs (AMD EPYC), summing to 1.9 min.", "r²SCAN+rVV10 single point, 2 runs (12 atoms, 144 k-points, spin-polarised, light settings): 11 to 13 s each on 16 vCPUs (AMD EPYC).", "r²SCAN+rVV10 relaxation (6 atoms, 324 k-points, 7 steps): 20 s on 4 vCPUs (AMD EPYC).", "r²SCAN+rVV10 relaxation (6 atoms, 768 k-points, 5 steps): 9 s on 16 vCPUs (AMD EPYC).", "r²SCAN+rVV10 single point with band energies (6 atoms, 384 k-points, bands at 196 k-points): 7 s on 16 vCPUs (AMD EPYC).", "Together these used 20 vCPU-minutes."]}}